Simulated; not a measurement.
{"formula": "Y5Ge2O12", "space_group": "C2/m", "property": "surface energy and work function", "of": {"face": "(0 0 1)", "terminations": ["2 O, with Y at 0.10 Å beneath it as cut", "Y, with 2 O at 0.46 Å beneath it as cut"]}, "method": {"name": "r²SCAN on a slab", "program": "dft", "known_error": "In our r²SCAN tests on four faces of Fe and Ni, work functions were 0.25 to 1.0 eV too low, and Fe's mean surface energy matched measurement; other magnets' are untested."}, "notes": ["The slab was started in the crystal's magnetic order, and no other was tried at the face.", "The surface stress is rough: in our test on one face of a metal, it went from 0.8 to 1.9 N/m with the mesh and the thickness.", "The cut breaks 17.1 Y–O (2.30 to 2.36 Å) bonds per nm², for the two new faces together.", "The slab's two sides differ, so its energy and stress are their means, and any pair of numbers is in the order of the terminations.", "The slab is bare and stoichiometric. A learned potential (PET-OMat) chose its cut and starting positions, from which r²SCAN relaxed it, with its middle held. A reconstruction may have been missed, and no other thickness was tried.", "The remaining notes are on the crystal's structure and ground state.", "Without a U, r²SCAN can turn an insulating oxide or halide with moments into a metal.", "r²SCAN can give a metal moments that are too large, or that the real one lacks, and can choose the wrong order."], "caution": "The crystal's structure or ground state is in some doubt; see the notes after the results.", "structure": {"cell": {"a": 12.229, "b": 5.726, "c": 7.209, "beta": 107.13}, "sites": [["Y", "2a", 0, 0, 0], ["Y", "4i", 0.3059, 0, 0.1427], ["Y", "4i", 0.3061, 0, 0.6637], ["Ge", "4h", 0, 0.2453, 0.5], ["O", "4i", 0, 0, 0.6775], ["O", "4i", 0.4995, 0, 0.6786], ["O", "8j", 0.1531, 0.2495, 0.0757], ["O", "8j", 0.1591, 0.2595, 0.5802]], "relaxed_in": "r²SCAN", "starting_structure": "a calculated one from the Alexandria database", "slab": {"atoms": 38, "thickness_A": 13.8, "surface_cell": {"a": 5.73, "b": 6.75, "gamma": 115.1}}}, "values": {"mean_surface_energy_J_per_m2": 1.43, "work_function_eV": [5.88, 3.34], "mean_tensile_surface_stress_averaged_over_directions_N_per_m": 0.1, "outer_atoms_move_out_from_slab_middle_A": [{"O": 0.05}, {"Y": -0.17}]}, "ground_state": {"method": "r²SCAN", "program": "dft", "energy_above_hull_meV_per_atom": 36, "magnetic_order": "ferromagnetic", "kind_of_order_is_decided_in_this_method": false}, "notes_on_the_results": {"notes": ["The remaining notes are on the crystal's structure and ground state.", "The magnetic order is undecided, since no order with opposed spins was tried."]}, "run_times": {"this_property": ["The learned potential PET-OMat, first guess at the structure, which DFT may not use (19 atoms): 14 s on 4 vCPUs (AMD EPYC).", "The learned potential PET-OMat, screening and relaxations of candidate slabs, 3 runs (at most 96 atoms): from 1.9 min (1 face) to 5.6 min (14 faces) on 16 vCPUs (AMD EPYC), summing to 11 min.", "r²SCAN relaxation in a fixed cell, 3 runs (spin-polarised, cell with vacuum): from 2.3 min (38 atoms, 35 k-points, 6 steps) to 4.8 min (38 atoms, 49 k-points, 10 steps) on 16 vCPUs (AMD EPYC), summing to 11 min.", "r²SCAN single point, 6 runs (spin-polarised): from 62 s (19 atoms, 10×10×10 k-mesh) to 3.6 min (76 atoms, 40 k-points, cell with vacuum) on 16 vCPUs (AMD EPYC), summing to 12 min.", "r²SCAN single point with band energies (38 atoms, 80 k-points, bands at 22 k-points, spin-polarised, cell with vacuum): 3.6 min on 16 vCPUs (AMD EPYC).", "Together these used 10 vCPU-hours.", "These runs were for 3 cuts of its faces together."]}}